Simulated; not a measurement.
{"material": "amorphous Hf₅₀Al₂₆Zr₁₅La₉ oxynitride with 31% N", "family": "amorphous high-κ oxides", "design": {"base": "Hf", "second": "La", "second_percent": 9, "third": "Zr", "third_percent": 15, "fourth": "Al", "fourth_percent": 26, "nitrogen": 31}, "nominal_atomic_percent": {"Al": 10.08, "Hf": 19.38, "La": 3.49, "N": 18.98, "O": 42.26, "Zr": 5.81}, "method": "One cell of this glass, which learned potentials quenched from the melt and DFT then relaxed. One cell's values scatter about the glass's. Springs kept the hot anions from pairing. So fast a quench leaves more disorder than a real glass has, and the composition may really crystallise or unmix. VASP then calculated the cells in r²SCAN+rVV10 at one k-point, without spin. A learned potential proposes how the ions follow a strain or a field, and directions in which it slides are pinned. That can leave one cell's modulus a fifth too high. The moduli are Voigt's averages, an upper bound. Neighbours are counted within 1.32 times the cation's usual distance to its three nearest anions, and their means are over the cations. The mean bond length averages each kind of bond's median. The formation energy is from the elements' crystals and molecules, with no correction. The electrons' responses are plain r²SCAN's. The spectrum is of independent electrons on a finer mesh, with the empty bands raised by HSE06's shift. Tauc's line is fitted where α is 30,000 to 200,000 per cm, and no gap is given where it ends well below the cells' lowest transitions. The index is at 633 nm, from ε∞ in a finite field, with that spectrum's dispersion.", "check_against_measurements": {"summary": "Against measurements on dense films and bulk glasses of oxides and oxynitrides, this method's mean error, and its root-mean-square error in a change, were: density 1% low and 5% (45 cases); Young's modulus 18% low and 21% (29 cases); index 1% high and 3% (34 cases); dielectric constant κ 3% low and 37% (76 cases); Tauc gap 13% low and 23% (31 cases, and 1 with no value). Over amorphous materials of all sorts, they were 1% high and 2% for 50 bond lengths, and 1% high and 13% for 53 coordination numbers. No formation energy or thermal conductivity was compared.", "properties": {"density": {"bar": "met", "least_change_taken_as_resolved": "12%"}, "Young's modulus": {"bar": "missed, with an error in a change of 21% (23% among films), against a bar of 11% and 64% for predicting no change", "least_change_taken_as_resolved": "26%"}, "refractive index": {"bar": "missed, with an error in a change of 4.1% among films, against a bar of 3.5% and 19% for predicting no change", "least_change_taken_as_resolved": "7%"}, "dielectric constant κ": {"bar": "missed, with an error in a change of 37% (45% among films), against a bar of 15% and 90% for predicting no change", "least_change_taken_as_resolved": "57%"}, "Tauc gap": {"bar": "missed, with an error in a change of 23%, against a bar of 9% and 39% for predicting no change", "least_change_taken_as_resolved": "26%"}, "mean bond length": {"bar": "missed, with an error in a change of 2.7% among films, against a bar of 2% and 22% for predicting no change", "least_change_taken_as_resolved": "4%"}, "mean coordination number": {"bar": "missed, with an error in a change of 13% (15% among films), against a bar of 10% and 69% for predicting no change", "least_change_taken_as_resolved": "17%"}}}, "atoms_in_the_cell": {"Al": 10, "Hf": 20, "La": 3, "N": 19, "O": 43, "Zr": 6}, "density_g_per_cm3": 7.592, "youngs_modulus_gpa": 156.74, "mean_coordination": 5.846, "mean_bond_length_angstrom": 2.138, "formation_energy_ev_per_atom": -2.964, "bulk_modulus_gpa": 131.356, "shear_modulus_gpa": 60.232, "failures": [], "structure_from_the_learned_potential": {"cubic_cell_side_angstrom": 10.812, "positions_angstrom": {"Al": [[8.362, 6.918, 0.222], [0.942, 0.686, 0.726], [9.047, 3.122, 8.946], [9.05, 4.155, 1.408], [10.468, 6.43, 2.04], [1.394, 9.239, 2.371], [8.583, 9.873, 0.415], [5.484, 6.114, 3.79], [9.359, 2.637, 5.695], [8.029, 6.464, 3.408]], "Hf": [[10.596, 6.05, 5.395], [10.467, 6.206, 8.789], [1.599, 8.411, 7.066], [6.736, 9.571, 2.82], [3.475, 5.433, 8.599], [7.235, 2.075, 0.773], [9.952, 9.049, 4.764], [0.479, 3.446, 3.473], [6.859, 3.222, 3.76], [3.117, 4.315, 4.932], [6.766, 0.397, 8.901], [1.43, 7.884, 10.734], [9.458, 0.765, 2.693], [3.986, 2.035, 2.723], [3.984, 10.196, 4.359], [4.162, 8.903, 9.011], [7.041, 0.287, 5.742], [1.17, 3.286, 7.542], [4.977, 6.803, 0.774], [6.373, 4.362, 9.691]], "La": [[1.638, 3.858, 0.373], [10.533, 0.302, 8.499], [3.422, 1.389, 9.132]], "N": [[5.101, 0.15, 2.738], [2.98, 1.108, 4.355], [7.658, 0.203, 1.497], [10.758, 4.592, 1.85], [9.652, 7.128, 3.833], [8.19, 3.778, 10.662], [3.123, 9.02, 2.98], [10.027, 2.403, 7.381], [7.559, 2.293, 5.399], [1.431, 5.377, 4.241], [7.024, 5.162, 4.334], [1.8, 9.87, 0.691], [1.842, 1.438, 7.423], [8.486, 2.706, 2.449], [5.835, 9.512, 5.021], [1.21, 7.421, 1.986], [8.385, 10.271, 4.134], [4.174, 6.343, 5.029], [3.552, 7.894, 10.624]], "O": [[5.524, 5.199, 7.962], [9.818, 4.189, 4.827], [3.27, 9.091, 5.96], [5.907, 2.293, 9.903], [3.503, 7.346, 7.752], [6.696, 6.244, 10.717], [8.028, 9.611, 9.58], [4.316, 5.999, 2.45], [8.324, 8.373, 1.243], [2.543, 9.805, 8.461], [2.61, 3.579, 9.084], [2.501, 3.461, 2.823], [9.513, 8.129, 6.532], [8.56, 6.966, 9.153], [1.412, 3.12, 5.445], [7.598, 3.807, 8.124], [6.932, 7.056, 6.494], [8.487, 5.839, 1.796], [3.252, 1.342, 0.942], [8.43, 1.437, 9.49], [0.222, 10.093, 3.346], [5.898, 8.828, 7.97], [5.785, 2.834, 1.944], [0.893, 6.372, 7.158], [0.439, 8.282, 8.893], [10.239, 6.775, 0.141], [10.097, 10.728, 0.719], [9.226, 5.538, 6.972], [5.578, 8.701, 1.279], [6.578, 7.453, 3.292], [4.809, 3.357, 4.276], [5.014, 10.506, 9.983], [0.448, 10.052, 6.303], [10.341, 1.666, 4.497], [1.015, 1.626, 10.073], [8.129, 10.453, 7.261], [5.735, 0.813, 7.295], [10.599, 4.213, 9.166], [2.937, 4.5, 6.887], [0.464, 1.806, 2.047], [1.729, 6.018, 9.744], [4.451, 5.05, 10.393], [1.081, 7.882, 5.066]], "Zr": [[1.345, 0.991, 5.505], [2.505, 7.086, 3.749], [7.298, 5.08, 6.576], [7.975, 8.34, 7.801], [5.031, 7.914, 6.169], [3.96, 10.017, 1.178]]}}, "structure_relaxed_by_dft": {"cubic_cell_side_angstrom": 10.799, "positions_angstrom": {"Al": [[8.337, 6.901, 0.231], [0.972, 0.707, 0.733], [9.028, 3.109, 8.934], [9.054, 4.153, 1.39], [10.453, 6.44, 2.035], [1.4, 9.234, 2.368], [8.589, 9.851, 0.424], [5.461, 6.043, 3.784], [9.351, 2.633, 5.69], [8.018, 6.451, 3.4]], "Hf": [[10.583, 6.05, 5.396], [10.448, 6.202, 8.786], [1.594, 8.4, 7.043], [6.73, 9.521, 2.815], [3.465, 5.43, 8.574], [7.254, 2.057, 0.739], [9.954, 9.032, 4.762], [0.459, 3.432, 3.461], [6.872, 3.213, 3.729], [3.086, 4.259, 4.929], [6.765, 0.356, 8.894], [1.428, 7.897, 10.707], [9.445, 0.745, 2.688], [4.002, 2.066, 2.695], [3.993, 10.224, 4.37], [4.145, 8.907, 8.973], [7.052, 0.287, 5.741], [1.155, 3.285, 7.56], [4.941, 6.801, 0.78], [6.353, 4.374, 9.689]], "La": [[1.669, 3.861, 0.396], [10.544, 0.262, 8.526], [3.453, 1.412, 9.106]], "N": [[5.095, 0.175, 2.724], [2.987, 1.164, 4.367], [7.652, 0.189, 1.496], [10.761, 4.603, 1.849], [9.653, 7.123, 3.81], [8.192, 3.796, 10.628], [3.12, 9.035, 3.0], [9.998, 2.373, 7.382], [7.55, 2.299, 5.386], [1.435, 5.369, 4.247], [7.035, 5.138, 4.325], [1.819, 9.874, 0.693], [1.844, 1.433, 7.414], [8.502, 2.692, 2.412], [5.854, 9.494, 5.0], [1.211, 7.421, 1.976], [8.388, 10.263, 4.131], [4.167, 6.306, 5.039], [3.546, 7.914, 10.599]], "O": [[5.495, 5.192, 7.951], [9.801, 4.19, 4.829], [3.284, 9.107, 5.964], [5.889, 2.309, 9.886], [3.505, 7.345, 7.73], [6.668, 6.235, 10.741], [8.051, 9.577, 9.573], [4.257, 6.013, 2.458], [8.291, 8.36, 1.26], [2.51, 9.802, 8.456], [2.613, 3.58, 9.082], [2.492, 3.46, 2.835], [9.513, 8.076, 6.514], [8.516, 6.92, 9.156], [1.361, 3.117, 5.457], [7.573, 3.793, 8.124], [6.924, 7.027, 6.493], [8.484, 5.825, 1.791], [3.204, 1.389, 0.929], [8.4, 1.423, 9.508], [0.234, 10.087, 3.352], [5.909, 8.827, 7.965], [5.796, 2.831, 1.907], [0.898, 6.367, 7.157], [0.408, 8.294, 8.873], [10.22, 6.787, 0.135], [10.106, 10.709, 0.71], [9.211, 5.52, 6.976], [5.561, 8.693, 1.286], [6.542, 7.407, 3.279], [4.83, 3.404, 4.223], [5.004, 10.491, 9.978], [0.432, 10.037, 6.307], [10.315, 1.663, 4.487], [1.0, 1.648, 10.056], [8.123, 10.421, 7.261], [5.735, 0.812, 7.291], [10.583, 4.205, 9.137], [2.924, 4.473, 6.885], [0.475, 1.803, 2.054], [1.721, 6.033, 9.721], [4.417, 5.068, 10.392], [1.087, 7.871, 5.063]], "Zr": [[1.337, 0.996, 5.495], [2.518, 7.06, 3.72], [7.287, 5.04, 6.564], [7.97, 8.304, 7.794], [5.04, 7.884, 6.143], [3.958, 10.012, 1.185]]}}, "run_times": ["melt and quench on the learned potential PET-MAD-S 1.6, 6 runs (98 to 103 atoms): 4,088 to 6,472 s each on 4 vCPUs (Intel Xeon).", "r²SCAN+rVV10 relaxation in VASP, 6 runs (98 to 103 atoms): 281 to 5,448 s each on 16 vCPUs (AMD EPYC, Intel Xeon).", "r²SCAN response to a field in VASP, 4 runs (98 to 103 atoms): 1,492 to 3,455 s each on 16 vCPUs (AMD EPYC, Intel Xeon).", "r²SCAN+rVV10 force constants in VASP, 4 runs (98 to 103 atoms): 685 to 1,208 s each on 16 vCPUs (AMD EPYC).", "r²SCAN+rVV10 elastic constants in VASP, 6 runs (98 to 103 atoms): 875 to 1,467 s each on 16 vCPUs (AMD EPYC, Intel Xeon).", "HSE06 levels in VASP, 4 runs (98 to 103 atoms): 162 to 385 s each on 16 vCPUs (AMD EPYC, Intel Xeon).", "r²SCAN optical spectrum in VASP, 4 runs (98 to 103 atoms): 571 to 781 s each on 16 vCPUs (AMD EPYC, Intel Xeon)."]}